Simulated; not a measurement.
{"formula": "Ba2Bi2O5", "space_group": "P2_1/c", "property": "point defect", "of": {"defect": "Ni on Bi's site"}, "method": {"name": "r²SCAN supercell at one k-point, searched from several starting structures in PBEsol, relaxed in VASP, given its energies by single points in our DFT code, corrected for its size, and set against HSE06's band edges, with VASP's changes of energy in a larger supercell of 108 atoms", "program": "VASP 6.6.1 for the supercells' structures, with our DFT code for their energies, our DFT code for the band edges and the permittivity, and pydefect 0.10.1 for the correction", "known_error": "Twenty-nine levels of Ti to Cu, nearly all in tetrahedral semiconductors, were 0.2 eV from measured ones on average, but both in gaps of over 3.5 eV were 0.8 too high; formation energies were 0.5 eV off for Schottky and Frenkel pairs, nearly all in halides, and a like calculation of neutral oxygen vacancies was 0.8 eV off; those tests had no larger supercell. All those tests but the oxygen vacancies' had VASP's energies for the supercells, and not our DFT code's. The cells weren't relaxed again in our DFT code, which would usually change the energies only slightly. A capture's relaxation and emission peak are more sensitive to that."}, "notes": ["Charges from +3 to −3 were calculated, in a supercell of 54 atoms whose images lie 9.7 Å apart. There, at one mean-value k-point, away from Γ, VASP relaxed 47 defect structures with PBEsol, and then, with r²SCAN, the best at each charge that the defect held. A relaxation stops, often at its first step in the second functional, once it is predicted to gain under 4 meV more in the first or 8 meV in the second, and that gain is counted. One that runs out of steps may have up to 50 meV left. The size correction (after Kumagai and Oba) uses a static permittivity of 16 to 69 by axis.", "The remaining notes are on the crystal's structure and ground state.", "With spin–orbit coupling a gap in r²SCAN is usually too narrow, so it needn't be nearer the real one than the gap without."], "caution": "Some of these results are doubtful; see the notes after them.", "values": {"host_band_gap_eV": 2.94, "stable_charges": [3, 1, 0, -1, -2], "transition_levels": [{"charges": "+3/+1", "above_valence_band_eV": 0.42, "below_conduction_band_eV": 2.52}, {"charges": "+1/0", "above_valence_band_eV": 0.78, "below_conduction_band_eV": 2.16}, {"charges": "0/-1", "above_valence_band_eV": 1.39, "below_conduction_band_eV": 1.54}, {"charges": "-1/-2", "above_valence_band_eV": 2.54, "below_conduction_band_eV": 0.4}], "formation_energy_with_fermi_level_at_valence_band_top_eV": {"+3": -0.15, "+2": 0.68, "+1": 0.68, "0": 1.46, "-1": 2.85, "-2": 5.39, "-3": 8.34}, "formation_energy_with_fermi_level_in_mid_gap_eV": 1.39, "growth_for_these_energies": {"favours_the_defect": "most", "chemical_potentials_from_elements_at_0_K_eV": {"Ni": -0.8, "Bi": -1.19}, "in_equilibrium_with": ["solid BaNiO₂ from the Materials Project", "solid BaNiO₃ from the Materials Project"]}, "unpaired_electrons": {"+3": 0, "+1": 2, "0": 3, "-1": 2, "-2": 1}, "capture_of_a_carrier": {"charge_before": 0, "captures": "electron", "zero_phonon_line_eV": 1.54, "relaxation_energy_eV": 1.04, "mean_phonon_energy_meV": 48, "huang_rhys_factor": 21.7, "classical_barrier_to_nonradiative_capture_eV": 0.06, "emission_peak_if_radiative_eV": null, "emission_width_at_300_K_eV": null}}, "structure": {"cell": {"a": 7.415, "b": 7.543, "c": 6.167, "beta": 100.4}, "sites": [["Ba", "4e", 0.3664, 0.0759, 0.2243], ["Bi", "4e", 0.1293, 0.6199, 0.2298], ["O", "2a", 0, 0, 0], ["O", "4e", 0.3089, 0.7313, 0.961], ["O", "4e", 0.3138, 0.0874, 0.7567]], "relaxed_in": "r²SCAN", "starting_structure": "a calculated one from the Materials Project"}, "ground_state": {"method": "r²SCAN", "program": "our DFT code", "energy_above_hull_meV_per_atom": 0, "magnetic_order": "none"}, "notes_on_the_results": {"notes": ["Aligned by the mean electrostatic potential, HSE06's valence-band top lies 0.47 eV below r²SCAN's, and its conduction-band bottom 0.16 eV above r²SCAN's, whose gap is 2.31 eV with the supercell's settings. These values leave out spin–orbit coupling, which narrows the ground state's gap by 0.12 eV. Unless it is said below, a deep level stays put while those edges move, so its depth changes by that edge's shift.", "The formation energies and levels are from single points in our DFT code with r²SCAN, at the same k-point, on the structures that VASP relaxed: the perfect cell's and the defect's at charges of +3, +2, +1, 0, −1, −2 and −3. The elements' energies are our DFT code's too, as the chemical potentials are. The structures, the spins, the orbitals that decide which states count, the changes in the larger supercell and the relaxation that follows a capture are VASP's. So are r²SCAN's own gap and band edges above, and the energy by which the perfect crystal traps a carrier, which therefore compares only roughly with the energies here.", "With r²SCAN, VASP also relaxed the states that are stable or nearly so in a larger supercell, of 108 atoms whose images lie 12.9 Å apart, and corrected them likewise. That changed their energies by −0.09 eV at +3, +0.06 eV at +2, 0.00 eV at +1, +0.01 eV at 0, −0.03 eV at −1, +0.04 eV at −2 and +0.02 eV at −3. The results include those changes, while the structures, the relaxation that follows a capture and any other state's energy are the first cell's. Counting from the valence-band top, the first cell alone gave (+3/+1) at 0.37 eV; (+1/0) at 0.78 eV; (0/−1) at 1.43 eV; (−1/−2) at 2.47 eV.", "The level (+3/+1) takes more than one electron at once (negative U), and there the charge +2 lies 0.41 eV higher.", "At a charge of −1, with two unpaired electrons and 81% of the atoms' spin on one Ni, it has 4 O at 1.89 to 2.14 Å, where Bi had 4 O at 2.06 to 2.45 Å, and lies 0.4 Å off the site. At a charge of −2, with one unpaired electron and 79% of the atoms' spin on one Ni, it has 2 O at 1.77 Å, where Bi had 4 O at 2.06 to 2.45 Å (of which 2 O are now 3.06 to 3.83 Å away), and lies 1.3 Å off the site, and one O atom has moved 0.8 Å off its site. At a charge of 0, with three unpaired electrons and 65% of the atoms' spin on one Ni, it has 4 O at 1.79 to 2.00 Å, where Bi had 4 O at 2.06 to 2.45 Å, and lies 0.5 Å off the site. At a charge of +1, with two unpaired electrons and 55% of the atoms' spin on one Ni, it has 4 O at 1.74 to 1.93 Å, where Bi had 4 O at 2.06 to 2.45 Å, and lies 0.5 Å off the site, and one O atom has moved 0.7 Å towards the defect's site. At a charge of +3, it has 5 O at 1.79 to 1.91 Å, where Bi had 4 O at 2.06 to 2.45 Å, and lies 0.5 Å off the site, and one O atom has moved 1.3 Å towards the defect's site.", "At a charge of 0 the defect can capture an electron from the conduction-band bottom, which frees 1.54 eV. The atoms then move, by 4.8 amu^½ Å in mass-weighted distance, and give 1.04 eV to phonons, so the emission peaks at 0.50 eV. Of that relaxation, 0.34 eV is the correction for the cell's size, mostly for the ions' polarisation beyond it. The motion and its forces are only those within the cell. By the forces that set off that motion, the phonons' mean energy is 48 meV, and so the Huang–Rhys factor is 22. That makes the band 0.53 eV wide at half its height in the cold, and 0.62 eV at 300 K. The two states' parabolas cross 0.06 eV up, which is the classical barrier to capture without light. Any error in HSE06's gap passes into these energies. Stiff modes rule the phonons' mean energy, so the Huang–Rhys factor is a lower bound. This isn't the light of a transition within Ni's own d or f shells, which wasn't calculated. By these energies so much of what the capture frees goes to phonons that it would hardly give light, so its peak and width are only for information. In our tests in GaN, this method's emission peaks were 0.15 to 0.9 eV too low.", "At a charge of +3 at least one starting structure didn't settle, or rearranged the whole cell, and is left out. Where Ni has a partly filled d or f shell, its levels are less sure, since r²SCAN misplaces such a shell.", "O₂ is taken as no richer than at 1000 K and 1 bar, and all else is at 0 K. With the Fermi level less than 0.05 eV above the valence-band top, or less than 0.24 eV below the conduction-band bottom, its energy is below zero, so it would form until it had pushed the Fermi level back.", "The level (+3/+1) lies inside r²SCAN's own valence band, and would leave the gap if it moved with that edge to HSE06's. By this method, the last hole at a charge of +3 is bound hardly more deeply, if at all, than one that traps itself in the perfect crystal, which gains 0.38 eV with its self-interaction avoided. So it may belong or pass to the host, and that charge may not be stable. Places off the site weren't searched at a charge of −1, and so small an ion may lie lower at one. Only the nearest neighbours are listed, so longer bonds may be left out. In such a compound of Bi, HSE06's gap may be too wide as well as too narrow, and the levels' depths err with it. The edges' error also passes into the formation energies of charged states, and of those with a shallow or localised carrier.", "The remaining notes are on the crystal's structure and ground state.", "Learned potentials relaxed some other structures of this formula and put them higher, and DFT didn't calculate them, so one may still be lower.", "Without spin–orbit coupling, a wide gap in r²SCAN of an oxide of Bi is typically within about 10% of the measured edge of absorption."]}, "run_times": {"this_property": ["Our DFT code, r²SCAN single point, 9 runs: from 12 s (18 atoms, 36 k-points) to 61 s (54 atoms, 1 k-point, spin-polarised, charged cell) on 4 vCPUs, summing to 5.5 min.", "Our DFT code, HSE06 single point with band energies (18 atoms, 36 k-points, bands at 6 k-points): 2.6 min on 16 vCPUs (AMD EPYC).", "Our DFT code, r²SCAN single point with band energies (18 atoms, 60 k-points, bands at 4 k-points): 21 s on 4 vCPUs (AMD EPYC).", "Our DFT code, r²SCAN DFPT Γ-point phonons, permittivity and Born charges with their ground state (18 atoms, 48 k-points, further k-points of its own for the field's response): 74 s on 16 vCPUs (AMD EPYC).", "Our DFT code, r²SCAN DFPT Γ-point phonons with their ground state (18 atoms, 160 k-points): 1.9 min on 16 vCPUs (AMD EPYC).", "pydefect, finite-size charge corrections, 58 runs: 2 to 4 s each on 4 vCPUs, summing to 2.4 min.", "Its runs, timed or not, include those on the perfect crystal, and any on an element, but not those behind its hull of competing phases."]}}